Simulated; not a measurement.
{"formula": "MnS2", "space_group": "R-3m", "property": "band gap", "method": {"name": "HSE06, without phonons or spin–orbit coupling", "program": "dft", "known_error": "In our tests on 44 magnetic insulators of 3d metals, HSE06 missed the measured gap, mostly an edge of absorption, by 0.7 eV on average, and was usually too wide."}, "notes": ["HSE06's band edges were sought on its k-mesh, at points where the ground state's bands lie at or near their edges, and where its own levels pointed to a narrower gap. So a place that symmetry doesn't fix is usually taken from those bands, and is only rough.", "HSE06 can hold up moments and open a false gap in a compound that is really a metal, as many with one d electron or a mixed valence are.", "Coordinates of k are in the reciprocal axes of the conventional cell.", "The remaining notes are on the crystal's structure and ground state.", "r²SCAN+rVV10 can choose the wrong magnetic order, or give one to a crystal that really has none."], "caution": "The crystal's structure or ground state is in some doubt; see the notes after the results.", "values": {"band_gap_eV": 0.74, "gap_type": "indirect", "valence_top_at": "Γ", "conduction_bottom_at": "near k = (0.25, 0.25, 1.5)", "least_direct_gap_eV": 1.65, "least_direct_gap_at": "near k = (0, 0.13, 0.14)"}, "measured": ["Measured on MnS2 (Pa-3): band gap 2.0 eV (approximate value quoted from Zhou et al.)."], "structure": {"cell": {"a": 3.355, "c": 34.104}, "sites": [["Mn", "6c", 0, 0, 0.0825], ["S", "6c", 0, 0, 0.2124], ["S", "6c", 0, 0, 0.3776]], "relaxed_in": "r²SCAN+rVV10", "starting_structure": "a calculated one from the Open Quantum Materials Database"}, "ground_state": {"method": "r²SCAN+rVV10", "program": "dft", "energy_above_hull_meV_per_atom": 0, "band_gap_eV": 0.57, "magnetic_order": "antiferromagnetic", "kind_of_order_is_decided_in_this_method": false}, "notes_on_the_results": {"notes": ["The remaining notes are on the crystal's structure and ground state.", "The magnetic order is undecided, since the lowest states are too close to rank with confidence.", "The gap depends on the order: in r²SCAN+rVV10 and on the same k-points, another state, with a net moment of 3.0 μB per formula unit, has a gap that is 0.28 eV narrower."]}, "run_times": {"this_property": ["HSE06 single point with band energies, 3 runs (6 atoms, 100 k-points, spin-polarised): from 20 s (bands at 1 k-point) to 42 s (bands at 4 k-points) on 16 vCPUs, summing to 94 s.", "PBEsol+U single point, 6 runs (6 atoms, 25 k-points, spin-polarised): 4 to 10 s each on 4 vCPUs (Intel Xeon), summing to 39 s.", "PBEsol+U search for the lowest filling of the orbitals (6 atoms, 25 k-points, spin-polarised, light settings): 3 s on 4 vCPUs (Intel Xeon).", "Together these used 28 vCPU-minutes."]}}